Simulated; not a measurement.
{"formula": "Cu3PS4", "space_group": "Pmn2_1", "property": "the gap in a hybrid made for molecules, with unscreened exchange at long range", "method": {"name": "a long-range corrected hybrid, starting from the crystal as relaxed in r²SCAN", "program": "dft", "settings": {"hybrid": "CAM-B3LYP"}, "run_in": "CAM-B3LYP", "as_run": ["The DFT code calculated the crystal as relaxed in r²SCAN, with no atom moved, in CAM-B3LYP, which has 19% exact exchange at short range and 65% at long range, with parameters fitted to molecules."], "in_general": "CAM-B3LYP (Yanai et al., 2004) and LC-ωPBE (Vydrov and Scuseria, 2006) lack a crystal's screening. Spin–orbit coupling and zero-point motion are left out. Allowing for those, in our tests CAM-B3LYP's gaps were 1 to 3 eV too wide in semiconductors and main-group oxides, and LC-ωPBE's 4 to 5, reaching 5 and 7 with partly filled d shells. CAM-B3LYP was within about 1 eV in alkali halides and alkaline-earth fluorides. The DFT code gives the levels and the moments. Our own scripts find the band edges, taking levels between the k-mesh's points from a like hybrid of shorter range."}, "notes": ["The DFT code calculated the crystal as relaxed in r²SCAN, with no atom moved, in CAM-B3LYP, which has 19% exact exchange at short range and 65% at long range, with parameters fitted to molecules."], "values": {"band_gap_by_CAM-B3LYP_in_eV": 5.1}, "structure": {"cell": {"a": 7.22, "b": 6.291, "c": 6.038}, "sites": [["Cu", "2a", 0, 0.1514, 0], ["Cu", "4b", 0.2471, 0.3248, 0.4924], ["P", "2a", 0, 0.8256, 0.5027], ["S", "2a", 0, 0.1355, 0.6231], ["S", "2a", 0, 0.8213, 0.158], ["S", "4b", 0.2372, 0.668, 0.6183]], "relaxed_in": "r²SCAN", "starting_structure": "a measured one from the Crystallography Open Database"}, "notes_on_the_results": {"notes": ["Band gap (CAM-B3LYP): 5.10 eV, indirect, from Γ to a point near k = (0, 0, 0.4). The least direct gap is 5.19 eV, at Γ. r²SCAN's own gap is 1.39 eV, from the zone-boundary point k = (0, 0.5, 0) to a point near k = (0, 0, 0.4), and its least direct gap is 1.45 eV. Here k is in the reciprocal axes of the conventional cell."]}, "run_times": {"this_calculation": ["CAM-B3LYP single point (16 atoms, 54 k-points): 2.5 min on 16 vCPUs (Intel Xeon).", "The DFT code, double-range-separated hybrid single point with band energies (16 atoms, 54 k-points, bands at 6 k-points): 3.1 min on 16 vCPUs (Intel Xeon).", "Together these used 90 vCPU-minutes."]}}